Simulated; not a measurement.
{"property": "how strain changes a hop's barrier", "host": "4H-SiC", "formula": "SiC", "defect": "an interstitial Ag", "symbol": "Ag_i", "method": "Plane-wave PAW DFT, in a supercell of 160 sites with one k-point away from Γ, Gaussian smearing of 0.01 eV and no symmetry, at 0 K and without vibrations, dispersion or spin–orbit coupling. The starts are the lowest form and the highest saddle of the lowest path for long-range travel that a search with elastic bands had found in r²SCAN, without strain and with an older build. r²SCAN relaxed the atoms to 0.005 eV/Å without strain, and to 0.01 at each strain of the series. The saddle, to twice those forces, came from a minimum-mode search that tested its curvature and order once but not its ends, and was mostly followed by relaxations across that mode and our own Newton steps along it. HSE06 and PBEsol each moved the atoms again, without strain. Each method has its own lattice and elastic constants, and its cutoff's middle is 450 eV in r²SCAN, 390 eV in HSE06 and 390 eV in PBEsol. Each relaxed cell was searched for lower electronic states. A strained one starts from the unstrained structure and magnetic order, so another form may come lower under strain. Dipoles come from the stress less the perfect supercell's, averaged over the defect's own symmetry. Charged formation energies have Kumagai and Oba's correction, with r²SCAN's static permittivity and its slope in the strain. Their dipoles take the band edge's own slope, in place of the program's estimated offset. A barrier is a plain difference of energies.", "known_error": "This kind missed its check against measurements. The main methods missed five measured migration volumes, all small, by 93% of their mean size on average. Only one was in a host with a gap, germanium, where r²SCAN has the right sign but over twice the size. No saddle's anisotropy was checked. A migration volume can depend on the supercell's size, mostly in oxides and Ge. In r²SCAN a larger supercell changed 13 of 77 migration volumes by over 10% and 0.5 Å³, with a median of 19% among those. Ten of them were among the 32 in oxides, and two among the five in Ge.", "definitions": "Strain and stress are positive in tension. The conventional cell's a lies along x and its b in the plane of x and y, and tensors are listed as xx, yy, zz, yz, xz and xy. The elastic dipole is minus the formation energy's slope in the strain, with the atoms' chemical potentials fixed. The relaxation volume is that energy's slope in the pressure, where 1 Å³ is 6.24 meV/GPa. It's the crystal's change of volume at a fixed number of sites. An atom's listed neighbours are only its nearest, and may leave out bonds that are over about a tenth longer. A charged defect's values depend on where its electrons go, and have the Fermi level tied to the valence band's top unless they name the conduction band. Where a strain splits either edge, dipoles and slopes take its mean. The barrier is the saddle's energy over the lowest form's, which needn't lie beside it, and leaves out the defect's formation. The migration dipole is the saddle's less the mean over the lowest form's orientations, and a positive migration volume means that pressure raises the barrier. Under biaxial strain the crystal is a film on the named plane with a free face, and under uniaxial stress a bar along the named direction with free sides, both by linear elasticity. Slopes are for the printed orientation under each equivalent plane or direction. The series takes at each sign the one that lowers the energy most, as if the defect could turn, and does so for the form and the saddle separately, so it gives the easiest copy of this hop, which needn't be enough for long-range travel. The barrier's slopes hold only while a strain splits the lowest form's orientations by less than kT.", "notes": ["Another form lay within 0.15 eV of the lowest, and could fall below it under strain.", "This charge needn't be the stable one at a given Fermi level.", "Without strain, one such path runs only within one plane, or any equivalent one, and the search found none as low that spreads further."], "host_crystal": {"space_group": "P6_3mc", "a_b_c_Å": {"r²SCAN": [3.078, 3.078, 10.077], "HSE06": [3.073, 3.073, 10.056], "PBEsol": [3.078, 3.078, 10.075]}, "volume_per_atom_Å3": {"r²SCAN": 10.33, "HSE06": 10.28, "PBEsol": 10.33}, "bulk_modulus_GPa": {"r²SCAN": 227, "HSE06": 233, "PBEsol": 222}, "elastic_constants_in_r²SCAN_GPa": {"C11": 524, "C12": 108, "C13": 51, "C33": 573, "C44": 172, "C66": 208}, "band_gap_eV": {"r²SCAN": 2.61, "HSE06": 3.15, "PBEsol": 2.12}, "gap_under_pressure_meV_per_GPa": {"r²SCAN": 2.2, "HSE06": 2.4, "PBEsol": 1.1}}, "lowest_form": {"charge": 1, "net_spin_μB": 0, "structure_in_r²SCAN": {"point_group_within_0.1_Å": "3m", "in_words": "One Ag lies between the sites, with 3 C at 2.11 Å, 3 Si at 2.26 to 2.27 Å, 3 Si at 2.44 to 2.45 Å and 3 C at 2.51 to 2.52 Å.", "nearest_atoms_Å": ["Ag 0.00 0.00 0.00", "C 1.65 0.95 0.91", "C -0.01 -1.91 0.91", "C -1.66 0.94 0.91", "Si 1.68 0.97 -1.17", "Si -0.01 -1.94 -1.17", "Si -1.69 0.96 -1.17", "Si 1.63 -0.95 1.56", "Si -0.01 1.89 1.56", "Si -1.64 -0.95 1.55", "C 1.57 -0.91 -1.74", "C -0.01 1.81 -1.74", "C -1.58 -0.91 -1.74"]}, "Bader_charges_and_volumes_in_r²SCAN": "Ag +0.12 e and 11.6 Å³; the perfect host's C -2.89 e and 16.4 Å³; the perfect host's Si +2.89 e and 4.2 Å³", "elastic_dipole_eV": {"r²SCAN": [29.3, 29.3, 22.4, 0.0, 0.0, 0.0], "HSE06": [29.1, 29.1, 21.9, 0.0, 0.0, 0.0], "PBEsol": [28.2, 28.2, 20.7, 0.0, 0.0, 0.0]}, "relaxation_volume_Å3": {"r²SCAN": 19.1, "HSE06": 18.4, "PBEsol": 18.5}, "relaxation_volume_with_the_Fermi_level_at_the_conduction_band_Å3": {"r²SCAN": 19.4, "HSE06": 18.8, "PBEsol": 18.7}}, "saddle": {"charge": 1, "net_spin_μB": 0, "structure_in_r²SCAN": {"point_group_within_0.1_Å": "m", "in_words": "One Ag lies between the sites, with 4 C at 2.01 to 2.14 Å and 6 Si at 2.24 to 2.52 Å. The host's other largest moves are C by 0.32 Å.", "nearest_atoms_Å": ["Ag 0.00 0.00 0.00", "C -1.51 -0.87 1.00", "C 0.23 0.13 -2.02", "C 0.19 1.98 0.78", "C 1.81 -0.82 0.79", "Si -1.49 -0.86 -1.43", "Si 0.15 -1.81 1.51", "Si -1.50 1.03 1.51", "Si 1.83 -0.84 -1.27", "Si 0.19 2.00 -1.27", "Si 1.80 1.04 1.44"]}, "Bader_charges_and_volumes_in_r²SCAN": "Ag -0.09 e and 12.9 Å³", "elastic_dipole_eV": {"r²SCAN": [28.2, 26.2, 33.2, -1.0, -1.8, 1.8], "HSE06": [27.6, 25.8, 33.7, -1.0, -1.8, 1.6], "PBEsol": [27.1, 25.5, 31.0, -0.9, -1.5, 1.5]}, "relaxation_volume_Å3": {"r²SCAN": 20.6, "HSE06": 20.0, "PBEsol": 20.1}, "relaxation_volume_with_the_Fermi_level_at_the_conduction_band_Å3": {"r²SCAN": 21.0, "HSE06": 20.4, "PBEsol": 20.3}}, "hop": {"largest_moves_between_its_ends": "Ag by (0.8, 0.4, 0.4) Å and Si by (0.0, 0.0, 0.9) Å", "barrier_eV": {"r²SCAN": 0.46, "HSE06": 0.49, "PBEsol": 0.38}, "migration_dipole_eV": {"r²SCAN": [-1.1, -3.2, 10.8, -1.0, -1.8, 1.8], "HSE06": [-1.5, -3.4, 11.9, -1.0, -1.8, 1.6], "PBEsol": [-1.1, -2.8, 10.3, -0.9, -1.5, 1.5]}, "migration_volume_Å3": {"r²SCAN": 1.6, "HSE06": 1.6, "PBEsol": 1.6}, "slopes_of_the_barrier": {"meV_per_%_of_biaxial_strain": {"(0 0 1)": {"r²SCAN": 62, "HSE06": 73, "PBEsol": 61}}, "meV_per_%_of_strain_under_uniaxial_stress": {"[1 0 0], [1 1 0]": {"r²SCAN": 13, "HSE06": 17, "PBEsol": 13}, "[0 1 0]": {"r²SCAN": 49, "HSE06": 51, "PBEsol": 44}}}, "classical_rates_with_an_assumed_prefactor_of_1e13_per_s": {"at_400_°C": {"log10_of_hops_per_s": {"r²SCAN": 9.6, "HSE06": 9.3, "PBEsol": 10.1}, "factor_at_1_GPa_of_pressure": {"r²SCAN": 0.84, "HSE06": 0.84, "PBEsol": 0.84}, "range_of_the_methods_in_decades": 0.8}, "at_1000_°C": {"log10_of_hops_per_s": {"r²SCAN": 11.2, "HSE06": 11.1, "PBEsol": 11.5}, "factor_at_1_GPa_of_pressure": {"r²SCAN": 0.91, "HSE06": 0.91, "PBEsol": 0.91}, "range_of_the_methods_in_decades": 0.4}}}, "agreement_of_the_methods": "Each of the defect's volumes and slopes has 3 methods. Of the 8 that aren't close to zero, they agree on every sign, and their range is a median 4% of the largest size.", "series_in_r²SCAN": {"hydrostatic_pressure": {"volume_change_%": [-1.5, 0.0, 1.5], "pressure_GPa": [3.51, 0.0, -3.3], "lowest_form": {"mean_distance_from_Ag_to_its_3_nearest_C_Å": [2.104, 2.112, 2.121]}, "saddle": {"mean_distance_from_Ag_to_its_4_nearest_C_Å": [2.071, 2.079, 2.087]}, "barrier_eV": [0.495, 0.46, 0.428]}, "biaxial_strain_on_(0 0 1)": {"strain_%": [-2.0, -1.0, 0.0, 1.0, 2.0], "stress_GPa": [-13.58, -6.51, 0.0, 5.98, 11.45], "volume_change_per_unit_strain": 1.82, "lowest_form": {"mean_distance_from_Ag_to_its_3_nearest_C_Å": [2.093, 2.103, 2.112, 2.121, 2.128]}, "saddle": {"mean_distance_from_Ag_to_its_4_nearest_C_Å": [2.053, 2.064, 2.079, 2.097, 2.118]}, "barrier_eV": [0.349, 0.403, 0.46, 0.527, 0.604]}, "uniaxial_stress_along_[1 0 0]_unless_another_is_named": {"strain_%": [-1.0, 0.0, 1.0], "stress_GPa": [-5.12, 0.0, 4.86], "volume_change_per_unit_strain": 0.73, "lowest_form": {"mean_distance_from_Ag_to_its_3_nearest_C_Å": [2.109, 2.112, 2.116]}, "saddle": {"direction": ["[0 1 0]", null, "[1 0 0]"], "mean_distance_from_Ag_to_its_4_nearest_C_Å": [2.074, 2.079, 2.087]}, "barrier_eV": [0.415, 0.46, 0.473]}}, "run_times": ["r²SCAN relaxation and search for lower states of the perfect supercell, in the DFT code (160 atoms): 68 s on 8 vCPUs (AMD EPYC).", "r²SCAN relaxation and search for lower states, in the DFT code (161 atoms): 101 s on 8 vCPUs (AMD EPYC).", "r²SCAN relaxations and searches for lower states under strain of the perfect supercell, in the DFT code, 4 runs (160 atoms): 83 to 167 s each on 8 vCPUs (AMD EPYC).", "r²SCAN relaxations and searches for lower states under strain, in the DFT code (161 atoms): 892 s on 8 vCPUs (Intel Xeon).", "r²SCAN saddle search and search for lower states, in the DFT code (161 atoms): 769 s on 8 vCPUs (Intel Xeon).", "r²SCAN saddle searches and searches for lower states under strain, in the DFT code (161 atoms): 700 s on 8 vCPUs (AMD EPYC).", "HSE06 relaxation and search for lower states of the perfect supercell, in the DFT code (160 atoms): 23 s on one H100.", "HSE06 relaxation and search for lower states, in the DFT code (161 atoms): 22 s on one H200.", "HSE06 saddle search and search for lower states, in the DFT code (161 atoms): 22 s on one H200.", "PBEsol relaxation and search for lower states of the perfect supercell, in the DFT code (160 atoms): 33 s on 8 vCPUs (AMD EPYC).", "PBEsol relaxation and search for lower states, in the DFT code (161 atoms): 102 s on 8 vCPUs (Intel Xeon).", "PBEsol saddle search and search for lower states, in the DFT code (161 atoms): 98 s on 8 vCPUs (Intel Xeon)."]}